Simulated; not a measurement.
{"formula": "Mg2AuZn6", "space_group": "C2/m", "property": "relaxed structure and formation energy", "method": {"name": "r²SCAN", "program": "dft", "known_error": "On alloys and other crystals with few anions or none in our tests, it missed measured formation enthalpies by 0.05 eV per atom and volumes by 1.5% on average. Its competing phases and elements may have used any of our builds. Put on one zero, their energies agreed within 0.13 meV per atom in nine of ten, but about one magnetic run in fifty ended in another state."}, "notes": ["The values with spin–orbit coupling rest on a further run, with no atom moved. All the others leave it out.", "The hull is built from a list of measured and predicted phases of these elements, in the same method. Most of those were relaxed by a learned potential and then loosely by DFT, which in a few left the potential's cell as it was.", "In our tests the cohesive energies of 22 transition metals missed by 0.4 eV per atom on average, and a compound carries its elements' errors in proportion.", "The states at the Fermi level are averaged over about 0.1 eV.", "A label such as Zn1 counts that element's sites, in the structure's order.", "The formation energy is relative to hcp Mg, fcc Au and hcp Zn.", "Our list of phases has no other structure of this formula, so none was compared."], "caution": "Some of these results are doubtful; see the notes after them.", "structure": {"cell": {"a": 8.209, "b": 5.108, "c": 7.04, "beta": 99.17}, "sites": [["Mg", "4i", 0.3237, 0, 0.9214], ["Au", "2a", 0, 0, 0], ["Zn", "4i", 0.2455, 0, 0.4816], ["Zn", "8j", 0.0384, 0.2541, 0.6898]], "relaxed_in": "r²SCAN", "before_relaxation": {"source": "a calculated one from the Alexandria database", "space_group": "C2/m", "cell": {"a": 9.492, "b": 5.153, "c": 6.354, "beta": 94.47}, "sites": [["Mg", "4i", 0.3369, 0, 0.8996], ["Au", "2a", 0, 0, 0], ["Zn", "4i", 0.1804, 0, 0.3514], ["Zn", "8j", 0.0854, 0.256, 0.6721]]}}, "values": {"formation_energy_eV_per_atom": -0.17, "energy_above_hull_meV_per_atom": 30, "cohesive_energy_eV_per_atom": 1.91, "band_gap_eV": 0.0, "states_at_fermi_level_per_eV_per_atom": 0.22, "unenhanced_sommerfeld_coefficient_mJ_per_K2_per_mol_of_atoms": 0.53, "density_g_per_cm3": 7.27, "volume_Å3_per_atom": 16.19, "magnetic_order": "none", "formation_energy_with_spin_orbit_eV_per_atom": -0.178, "band_gap_with_spin_orbit_eV": 0.0, "states_at_fermi_level_with_spin_orbit_per_eV_per_atom": 0.22, "dimensions_of_bonding": 3, "is_polar": false, "nearest_neighbours_Å": {"Zn–Zn": 2.51, "Au–Zn": 2.6, "Mg–Au": 2.8}, "neighbours": {"Mg": "3 Au (1 at 2.80 and 2 at 2.94 Å), 7 Zn (2 at 2.87, 2 at 2.93 and 3 at 3.06 Å) and 3 Mg (1 at 2.93 and 2 at 3.10 Å)", "Au": "4 Zn at 2.60 Å and 6 Mg (2 at 2.80 and 4 at 2.94 Å)", "Zn1": "10 Zn at 2.57 to 2.90 Å and 1 Mg at 3.06 Å", "Zn2": "7 Zn at 2.51 to 2.90 Å, 1 Au at 2.60 Å and 3 Mg (1 at 2.87, 1 at 2.93 and 1 at 3.06 Å)"}, "lowest_mixture_of_other_formulas": [{"formula": "Mg2Zn11", "space_group": "Pm-3", "share_of_atoms": 0.619, "formation_energy_eV_per_atom": -0.084, "structure_is_from": "the Materials Project"}, {"formula": "MgAuZn", "space_group": "Cmcm", "share_of_atoms": 0.286, "formation_energy_eV_per_atom": -0.421, "structure_is_from": "Alexandria"}, {"formula": "Mg2AuZn3", "space_group": "R-3m", "share_of_atoms": 0.095, "formation_energy_eV_per_atom": -0.299, "structure_is_by_analogy": true}], "energy_above_that_mixture_meV_per_atom": 30}, "notes_on_the_results": {"notes": ["DFT reaches this structure both by itself and after a learned potential has taken the relaxation's first steps. No distortion of lower symmetry was looked for, except any that an order of spins or orbitals brings, so the crystal may be unstable against one.", "The crystal's relaxation moved far from the starting structure.", "No lower state came from starting with parallel spins."]}, "run_times": {"relaxation_and_ground_state": ["The learned potential PET-MAD, first guess at the structure, which DFT may not use (9 atoms): 15 s on 4 vCPUs (AMD EPYC).", "r²SCAN single point, 4 runs (9 atoms): from 11 s (240 k-points, light settings) to 13 s (75 k-points, spin-polarised) on 4 vCPUs, summing to 47 s.", "r²SCAN single point, 6 runs (9 atoms): from 5 s to 12 s (both of those: 240 k-points, spin-polarised, light settings) on 16 vCPUs (AMD EPYC), summing to 52 s.", "r²SCAN relaxation, 5 runs (9 atoms): from 11 s (120 k-points, 8 steps) to 39 s (600 k-points, 14 steps) on 16 vCPUs (AMD EPYC), summing to 1.7 min.", "r²SCAN relaxation (9 atoms, 96 k-points, 3 steps): 12 s on 4 vCPUs (AMD EPYC).", "r²SCAN single point with band energies (9 atoms, 300 k-points, bands at 444 k-points): 11 s on 16 vCPUs (AMD EPYC).", "r²SCAN single point with density of states (9 atoms, 147 k-points, 1,176-point k-mesh for the density of states): 9 s on 16 vCPUs (AMD EPYC).", "r²SCAN+SOC single point with density of states (9 atoms, 147 k-points, 1,176-point k-mesh for the density of states): 45 s on 16 vCPUs (AMD EPYC).", "Together these used 63 vCPU-minutes."]}}